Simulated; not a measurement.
{"formula": "C14H20CaO2", "space_group": "Fdd2", "property": "effective masses", "method": {"name": "r²SCAN+rVV10 without spin–orbit coupling or phonons, as the bare bands' conductivity masses, averaged over each edge's carriers at 300 K", "program": "The DFT code and BoltzTraP2 26.3.1"}, "notes": ["A carrier's mass is the harmonic mean over directions.", "The distance to the next band is the least at one k-point, among the states within 0.1 eV of the edge.", "A density-of-states mass gives the effective density of states at 300 K, and can lie under the conductivity mass where a band isn't parabolic.", "Values are capped at 50 mₑ. A heavier mass is only rough, and the interpolation's noise can make it far too light.", "Coordinates of k are in the reciprocal axes of the conventional cell.", "The remaining notes are on the crystal's structure and ground state.", "In a crystal of molecules, the gap in r²SCAN+rVV10 was typically 35 to 45% narrower than by G₀W₀ in our tests."], "caution": "Some of these results are doubtful; see the notes after them.", "values": {"electron_mass_mₑ": 4.0, "electron_masses_by_direction_mₑ": {"along b": 2.8, "along a": 3.8, "along c": 7.6}, "electron_density_of_states_mass_mₑ": 3.4, "effective_density_of_conduction_states_at_300_K_per_cm3": 1.6e+20, "conduction_bottom_at": "Γ", "distance_to_the_next_conduction_band_eV": 0.05, "hole_mass_mₑ": "over 50", "hole_masses_by_direction_mₑ": {"along a": 30, "along c": "over 50", "along b": "over 50"}, "hole_density_of_states_mass_mₑ": 22, "effective_density_of_valence_states_at_300_K_per_cm3": 2.6e+21, "valence_top_at": "near k = (0.78, 0, 0)", "distance_to_the_next_valence_band_eV": 0.0}, "structure": {"cell": {"a": 13.443, "b": 21.622, "c": 8.993}, "sites": [["Ca", "8a", 0, 0, 0.0067], ["H", "16b", 0.0112, 0.2666, 0.1728], ["H", "16b", 0.0635, 0.3166, 0.437], ["H", "16b", 0.0368, 0.0528, 0.5545], ["H", "16b", 0.0666, 0.3392, 0.0051], ["H", "16b", 0.0854, 0.3757, 0.6792], ["H", "16b", 0.0744, 0.1497, 0.1684], ["H", "16b", 0.0882, 0.1428, 0.7039], ["H", "16b", 0.1149, 0.499, 0.1481], ["H", "16b", 0.0903, 0.4796, 0.8426], ["H", "16b", 0.1119, 0.1271, 0.8959], ["C", "16b", 0.0425, 0.0226, 0.6521], ["C", "16b", 0.0509, 0.2438, 0.2617], ["C", "16b", 0.0787, 0.27, 0.3999], ["C", "16b", 0.0837, 0.1819, 0.2593], ["C", "16b", 0.1182, 0.4193, 0.6459], ["C", "16b", 0.1098, 0.1074, 0.7843], ["C", "16b", 0.1214, 0.4738, 0.7326], ["O", "16b", 0.0374, 0.0589, 0.7848]], "relaxed_in": "r²SCAN+rVV10", "starting_structure": "a measured one from the Crystallography Open Database"}, "ground_state": {"method": "r²SCAN+rVV10", "program": "dft", "energy_above_hull_meV_per_atom": 217, "magnetic_order": "none"}, "notes_on_the_results": {"notes": ["Holes, whose edge lies at a point near k = (0.78, 0, 0): 30.0 mₑ along a, 68 along c and 110 along b, with a harmonic mean of 52. Their density-of-states mass, with all bands and valleys, is 22.2 mₑ. At the edge's own wavevector, the next band lies 0.01 eV lower. Among the states within 0.1 eV of the edge, that vertical distance falls to zero.", "HSE06 puts the valence top at zone-boundary point k = (1, 0, 0), so the holes' masses may differ from these.", "The remaining notes are on the crystal's structure and ground state.", "Its volume ends 7% smaller than in the measured structure from which it began. The calculation leaves out thermal and zero-point expansion."], "on_the_method": {"known_error": "We have no test on crystals of molecules or on bands as narrow as its electrons' and holes', whose masses depend strongly on the functional, and whose real carriers often hop as small polarons."}}, "run_times": {"this_property": ["r²SCAN+rVV10 single point with band energies, 6 runs (74 atoms, 16 k-points): from 14 s (bands at 1 k-point) to 3.5 min (bands at 320 k-points) on 16 vCPUs (Intel Xeon), summing to 10 min.", "BoltzTraP2, band interpolation and Boltzmann transport (74 atoms, 10 bands, 144 irreducible k-points): 4 s on 4 vCPUs (Intel Xeon).", "Together these used 2.7 vCPU-hours."]}}